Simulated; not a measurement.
{"formula": "TaVMoO6", "space_group": "P-31c", "property": "magnetocrystalline anisotropy and orbital moments", "method": {"name": "r²SCAN with spin–orbit coupling, by second variation with a local stand-in for r²SCAN's exchange–correlation kernel in the spins' response", "program": "dft", "known_error": "On 20 ferromagnetic metals in our tests, given their measured structures and orders, it had the measured easy direction for 15 and the anisotropy constant within a factor of two for 10, but another order can reverse its sign."}, "notes": ["These values belong to the calculated collinear order, which may well not be the real one, and another order would have others.", "The finest k-mesh has 2,560 points, with 116 empty bands and a smearing of 0.1 eV.", "The remaining notes are on the crystal's structure and ground state.", "r²SCAN+U can choose the wrong magnetic order, or give one to a crystal that really has none."], "caution": "The crystal's structure or ground state is in some doubt; see the notes after the results.", "values": {"anisotropy_constant_MJ_per_m3": null}, "structure": {"cell": {"a": 5.058, "c": 8.998}, "sites": [["Ta", "2c", "1/3", "2/3", 0.25], ["V", "2d", "2/3", "1/3", 0.25], ["Mo", "2b", 0, 0, 0], ["O", "12i", 0.0034, 0.335, 0.1311]], "relaxed_in": "r²SCAN+U (U = 1 eV on V and 2.7 eV on Mo)", "starting_structure": "a calculated one from the Alexandria database"}, "ground_state": {"method": "r²SCAN+U", "program": "dft", "energy_above_hull_meV_per_atom": 74, "magnetic_order": "ferromagnetic", "kind_of_order_is_decided_in_this_method": false}, "notes_on_the_results": {"notes": ["None of the figures below is given as a value, since it is an oxide or a halide that comes out as a metal, which is often false and then spoils the anisotropy.", "Spin–orbit coupling is added to the collinear state by second variation. In r²SCAN the spin moments within atomic spheres are Ta 0.07, V 1.47, Mo 1.24 μB. This calculation leaves out the U, so its moments and gap differ from the ground state's. The net spin moment gives μ₀M = 0.47 T. The magnetic atoms are taken to be those of V and Mo.", "The spins come out lying in the plane at right angles to c. Along c they cost 0.76 meV per magnetic atom more, so K = −2.44 MJ/m³, to within about 0.05 from the k-points and their smearing.", "Orbital moments within atomic spheres, in second variation, with the spins along c and then along [1 −1 0], and positive where parallel to the atom's spin: Ta −0.012 and −0.017; V −0.025 and −0.028; Mo −0.069 and −0.084 μB.", "The remaining notes are on the crystal's structure and ground state.", "The magnetic order is undecided, since the lowest states are too close to rank with confidence.", "The gap depends on the order: in r²SCAN+U and on the same k-points, another state, with opposed spins and no net moment, has a gap of 0.77 eV.", "The V and Mo ions lie on a symmetry axis and, by a rough count from the net moment, may have their d level partly filled, and no run started from a Jahn–Teller distortion that alternates from ion to ion. So r²SCAN+U could have missed a gap that needs such a distortion, or an order of the orbitals or charges.", "The crystal comes out as a metal with its U, which suits insulators: a U favours moments, and an order of charges or orbitals that would open a gap can be missed."]}, "run_times": {"this_property": ["r²SCAN single point with force-theorem magnetic anisotropy, 2 runs (18 atoms, 320 k-points, spin-polarised): 42 s and 1.9 min (2,560-point k-mesh for the non-self-consistent bands) on 16 vCPUs (AMD EPYC).", "pymatgen, Ewald sums of magnetic dipoles: 1 s on 4 vCPUs (AMD EPYC).", "Together these used 42 vCPU-minutes."]}}